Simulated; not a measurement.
{"formula": "Ta3B4", "space_group": "Immm", "property": "phonon spectrum", "method": {"name": "harmonic phonons by finite displacements in r²SCAN", "program": "The DFT code for the forces and phonopy 4.13 for the interpolation, with our own scripts for the force constants and sums", "known_error": "In our tests on crystals that r²SCAN makes metals without moments, the entropy at 298 K was typically 2% from the measured one and at worst 13% too low (13 crystals), the highest optical frequency at Γ, without any longitudinal shift, typically 4% and at worst 14% (14), and the zone's boundary wasn't tested."}, "notes": ["The force constants are from frozen waves at 12 distinct wavevectors, on a superlattice that is at least 9 Å across.", "The electrons are smeared by 0.15 eV, which weakens any anomaly that comes from the Fermi surface.", "On a superlattice under 10 Å across the displacements may be off by 5% or more, since it has few of the long waves on which they rest.", "The sums over the modes are given whether or not the crystal survives to each temperature, and leave out anharmonicity, thermal expansion and the electrons' part.", "The k-points can move a metal's low modes far: in our tests a denser mesh raised one by half in one metal, and made a large imaginary one real in another.", "An instability that the Fermi surface causes between the calculated wavevectors could be missed, as could a weak one to a uniform strain.", "The Debye temperature is that of a Debye spectrum with the same mean frequency, and can lie far from the usual one, which rests on the sound waves.", "The dispersion's lines are in the reciprocal axes of the conventional cell, and run from Γ up to the wave that doubles the primitive cell. A point with * is interpolated, which is least sure for the lowest branches, and can make a real mode imaginary. On a superlattice under 10 Å across, a low mode with * can be off by half or more, as one was in our test of HfVGe.", "Wavevectors q are in the reciprocal axes of the conventional cell.", "The values leave out spin–orbit coupling."], "structure": {"cell": {"a": 3.134, "b": 3.288, "c": 13.997}, "sites": [["Ta", "2a", 0, 0, 0], ["Ta", "4j", 0.5, 0, 0.1851], ["B", "4i", 0, 0, 0.4359], ["B", "4j", 0.5, 0, 0.3663]], "relaxed_in": "r²SCAN", "starting_structure": "a measured one from the Crystallography Open Database"}, "values": {"has_imaginary_modes": false, "highest_frequency_cm-1": 787, "optical_frequencies_at_gamma_cm-1": [142, 153, 157, 158, 196, 206, 452, 469, 501, 542, 550, 552, 562, 571, 664, 681, 695, 775], "frequencies_at_zone_boundary_cm-1": {"q = (0, 0, 1)": [89, 92, 94, 100, 137, 140, 163, 169, 207, 453, 469, 508, 536, 544, 557, 558, 576, 645, 677, 690, 787], "q = (1/2, 1/2, 0)": [139, 171, 177, 178, 181, 185, 192, 204, 205, 488, 540, 544, 598, 604, 613, 624, 640, 659, 692, 693, 769], "q = (0, 1/2, 1/2)": [144, 145, 156, 164, 165, 176, 179, 184, 193, 456, 462, 483, 489, 602, 609, 640, 642, 661, 683, 700, 758], "q = (1/2, 0, 1/2)": [148, 152, 159, 165, 168, 170, 191, 205, 210, 503, 504, 559, 563, 565, 565, 566, 670, 670, 685, 730, 769]}, "dispersion_cm-1": {"(ζ, 0, 0)": {"ζ = 0": [0, 0, 0, 142, 153, 157, 158, 196, 206, 452, 469, 501, 542, 550, 552, 562, 571, 664, 681, 695, 775], "ζ = 1/4*": [104, 114, 149, 160, 164, 166, 169, 195, 197, 473, 496, 549, 555, 556, 560, 568, 570, 637, 696, 719, 767], "ζ = 1/2": [149, 152, 156, 166, 167, 173, 189, 204, 211, 503, 504, 557, 562, 564, 566, 566, 669, 670, 685, 730, 768], "ζ = 3/4*": [118, 124, 133, 138, 173, 177, 178, 186, 201, 482, 506, 546, 556, 556, 561, 562, 570, 632, 699, 719, 766], "ζ = 1": [89, 92, 94, 100, 137, 140, 163, 169, 207, 453, 469, 508, 536, 544, 557, 558, 576, 645, 677, 690, 787]}, "(0, ζ, 0)": {"ζ = 0": [0, 0, 0, 142, 153, 157, 158, 196, 206, 452, 469, 501, 542, 550, 552, 562, 571, 664, 681, 695, 775], "ζ = 1/4*": [97, 102, 125, 152, 160, 164, 169, 195, 198, 457, 462, 496, 514, 576, 587, 598, 605, 665, 686, 691, 766], "ζ = 1/2": [144, 144, 156, 165, 166, 176, 176, 189, 191, 456, 462, 483, 489, 602, 608, 640, 642, 660, 682, 701, 758], "ζ = 3/4*": [109, 119, 121, 129, 163, 169, 171, 175, 200, 459, 464, 493, 516, 571, 591, 599, 602, 651, 688, 688, 774], "ζ = 1": [89, 92, 94, 100, 137, 140, 163, 169, 207, 453, 469, 508, 536, 544, 557, 558, 576, 645, 677, 690, 787]}, "(0, 0, ζ)": {"ζ = 0": [0, 0, 0, 142, 153, 157, 158, 196, 206, 452, 469, 501, 542, 550, 552, 562, 571, 664, 681, 695, 775], "ζ = 1/4*": [24, 26, 40, 138, 145, 158, 164, 191, 209, 453, 470, 502, 544, 547, 552, 561, 573, 663, 680, 695, 778], "ζ = 1/2": [47, 51, 77, 126, 132, 160, 168, 179, 210, 454, 472, 505, 542, 546, 554, 560, 575, 657, 679, 695, 782], "ζ = 3/4*": [70, 75, 110, 110, 116, 162, 162, 169, 208, 454, 470, 507, 538, 545, 556, 559, 576, 649, 677, 692, 786], "ζ = 1": [89, 92, 94, 100, 137, 140, 163, 169, 207, 453, 469, 508, 536, 544, 557, 558, 576, 645, 677, 690, 787]}}, "density_of_states": {"bin_width_cm-1": 40, "percent_of_modes": [0, 1, 2, 12, 24, 4, 0, 0, 0, 0, 0, 4, 7, 6, 13, 8, 5, 8, 2, 4]}, "mean_frequency_cm-1": 416, "mean_frequency_by_element_cm-1": {"Ta": 170, "B": 600}, "debye_temperature_of_the_mean_frequency_K": 797, "widest_gap_cm-1": 240, "branch_groups": [{"branches": 9, "range_cm-1": [0, 212], "kinetic_energy_percent": {"Ta": 99}}, {"branches": 11, "range_cm-1": [452, 731], "kinetic_energy_percent": {"B": 99}}, {"branches": 1, "range_cm-1": [755, 787], "kinetic_energy_percent": {"B": 100}}], "zero_point_energy_meV_per_atom": 77.3, "vibrational_free_energy_meV_per_atom": {"50 K": 77, "100 K": 76, "200 K": 68, "298 K": 54, "600 K": -23, "1000 K": -179}, "vibrational_entropy_J_per_K_mol_atoms": {"50 K": 0.7, "100 K": 4.0, "200 K": 10.8, "298 K": 17.0, "600 K": 31.2, "1000 K": 43.2}, "isochoric_heat_capacity_J_per_K_mol_atoms": {"50 K": 2.3, "100 K": 7.1, "200 K": 13.2, "298 K": 17.5, "600 K": 22.5, "1000 K": 24.0}, "isochoric_specific_heat_at_298_K_J_per_g_K": 0.209, "mean_on_site_force_constant_N_per_m": {"Ta": 336, "B": 235}, "rms_displacement_along_one_axis_at_298_K_Å": {"Ta": 0.043, "B": 0.059}, "rms_displacement_along_one_axis_at_0_K_Å": {"Ta": 0.024, "B": 0.052}, "rms_displacement_by_axis_at_298_K_Å": {"Ta": {"a": 0.042, "b": 0.044, "c": 0.042}, "B": {"a": 0.058, "b": 0.06, "c": 0.06}}}, "ground_state": {"method": "r²SCAN", "program": "dft", "energy_above_hull_meV_per_atom": 0, "magnetic_order": "none"}, "notes_on_the_results": {"notes": ["The zone's boundary is listed only where a wave doubles the cell. The softest mode there has 96% of its kinetic energy on Ta, and moves the atoms mostly along a. Ta moves furthest."]}, "run_times": {"this_property": ["r²SCAN single point (7 atoms, 1,536 k-points): 15 s on 4 vCPUs (Intel Xeon).", "r²SCAN single point, 72 runs: from 8 s (7 atoms, 1,536 k-points) to 1.8 min (28 atoms, 384 k-points) on 16 vCPUs, summing to 59 min.", "phonopy, phonon spectrum and thermal properties from given force constants (7 atoms): 2 s on 4 vCPUs (AMD EPYC).", "phonopy, phonon density of states from given force constants (7 atoms): 2 s on 4 vCPUs (AMD EPYC).", "phonopy, phonon dispersion from given force constants (7 atoms): 1 s on 4 vCPUs (AMD EPYC).", "Together these used 16 vCPU-hours."]}}